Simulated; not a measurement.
{"film": "amorphous InGaZnO₄", "defect": "one added H", "method": "Plane-wave PAW DFT in VASP 6.6.1, with the potentials In_d, Ga_d_GW, Zn, O and H, at 450 eV, in a periodic amorphous cell of about 72 metal atoms, made self-consistent at the one k-point (¼, ¼, ¼). Each run begins with a rough one in PBEsol, which in a charged cell gives a BRMIX warning, as it starts from neutral atoms. Every run is a single point at a structure that r²SCAN relaxed in our DFT code, in a cell that a learned potential had quenched. A defect's structure is a minimum from a search about one site. It needn't be the lowest there, nor its charge the stable one. The cell has one defect for about 100 O, and a uniform background cancels any charge. Its O are matched to the perfect film's by the least movement, which also names any vacant site, and a distance from the defect is from the nearest of that site and its H. r²SCAN and LAK are meta-GGAs, and HSE06 is a screened hybrid. A quadrupole coupling, as NMR sees it, is C_Q = eQV_zz/h, where V_zz is the largest principal value in size of the electric field gradient at the nucleus, with the atoms at rest and no spin. η is that tensor's asymmetry, from 0 to 1, and near 1 the sign of C_Q means little. Q is 2.85783 for ²H, −25.58 for ¹⁷O, 772 for ¹¹⁵In, 107 for ⁷¹Ga and 122 for ⁶⁷Zn, in mb (Pyykkö, Mol. Phys. 116, 1328, 2018), the last good to 8%. The cores are frozen, so their polarisation is left out. The atoms described are any H, any hydroxyl's O, the nearest metal to any H on metal and, where electrons are trapped, the nearby metal or pair of metals whose spheres gain most s electrons in r²SCAN. Beside an H, those must also match the metals that hold the electrons in our DFT code. If that leaves no O or no metal, the most changed one is added, which is that within 4 Å whose 1s level the defect moves most, up or down. In, Ga and Zn count as bonded to O within 2.65, 2.35 and 2.5 Å, and to H within 2.45, 2.2 and 2.25, and H to O within 1.3.", "film's_making": "The film is modelled by 8 cubic, periodic and stoichiometric cells of 168 atoms, with no surface and no hydrogen of their own. A learned potential cooled each from a melt, at 10 K/ps from 1,900 to 700 K, at no pressure. r²SCAN relaxed the cells to zero pressure, though a cube keeps a shear stress of about 1 GPa, and aged them: it put a vacancy (neutral, and +2) or a proton at each O, or a hydride beside each metal atom, relaxed, undid that and relaxed again, and kept any form that was over 0.04 eV lower with no O–O or metal–metal bond. A wider search can still find lower ones. A sputtered or ALD film isn't made so, and its structure may differ.", "known_errors": "Against PySCF's r²SCAN with all electrons in 11 small molecules, the gradients at In, Ga and Zn were on average 10 to 12% too small with the usual potentials, and 2 to 4% with semicore ones, which free the next s and p shells. With either they were about 4% too small at O, and 3% too large at H. In four cells of amorphous InGaZnO₄, semicore potentials raised In's by 10%, Ga's by 9% and Zn's by 4%. No value here is corrected for that. In five defects' cells with the usual potentials, a cutoff of 600 eV or four k-points moved an element's in r²SCAN by under 1% on average. No larger cell was tried, and no second code has repeated a film.", "lab_check": "Against seven measured couplings of Zn, Ga and O in crystalline oxides and hydroxides, r²SCAN's median miss was 20%, which misses our bar of 15%, LAK's 20% and HSE06's 18%. r²SCAN's were 20 to 26% too small at three Ga, 43% at the one Zn, and up to 17% too large at three O. With semicore potentials, which we tried afterwards, its median miss was 18%. We found none at In or H, or in a film.", "series": "Quadrupole couplings: added H atoms in amorphous InGaZnO₄", "cell": {"name": "cell 8, site 101", "atoms_with_no_defect": "In24 Ga24 Zn24 O96", "side_Å": 12.92, "film's_density_g/cm³": 5.84}, "charge": "−1", "hydrogen_is": "H on metal", "atoms_within_4_Å_of_the_defect_or_described_below,_by_their_numbers_in_this_cell,_xyz_in_Å": "H 168: 0.00 0.00 0.00; Ga 40: 0.20 1.55 0.07; In 16: -0.97 -1.36 1.19; O 76: -0.17 -2.40 -0.64; O 119: -2.47 0.07 0.64; O 80: 1.27 1.77 -1.44; O 115: 1.04 -1.16 2.11; In 22: 1.11 -0.06 -2.47; O 147: 2.48 -0.78 -0.97; O 101: 0.62 2.16 1.73; O 74: -1.14 2.64 -0.75; Zn 69: 0.86 0.69 3.06; In 21: 2.98 -1.09 1.14; O 83: -1.02 -0.24 3.27; O 100: -0.81 0.51 -3.31; Ga 24: -3.37 -0.32 -0.88; O 99: -2.78 -1.82 -1.73; Ga 44: 1.37 -3.42 -0.71; In 11: -2.90 2.62 0.39; In 13: -1.00 -2.75 -2.65; O 118: 2.33 -3.10 0.86", "about_this_form": ["The perfect film here is a lower form of the cell, to which the search for this defect led.", "This form came from a search for H on metal, which usually isn't the lowest at this charge: in r²SCAN a hydroxyl beside a metal–metal bond is often lower."], "nuclei": [{"nucleus": "²H of atom 168", "is": "an H on metal", "neighbours_(and_how_many_O_each_metal_has)": "Ga at 1.57 Å (3 O), In at 2.06 Å (5 O); nearest O at 2.49 and 2.55 Å", "C_Q_MHz": {"r²SCAN": 0.083, "LAK": 0.087, "HSE06": 0.084}, "η": {"r²SCAN": 0.25, "LAK": 0.25, "HSE06": 0.25}}, {"nucleus": "¹⁷O of atom 119", "is": "the most changed O within 4 Å", "neighbours_(and_how_many_O_each_metal_has)": "Ga at 1.81 Å (4 O), In at 2.14 Å (5 O), In at 2.60 Å (6 O)", "from_the_defect_Å": 2.55, "in_the_perfect_film": "Ga at 1.92 Å (4 O), Ga at 1.92 Å (4 O), In at 2.17 Å (6 O)", "moved_from_there_Å": 0.96, "in_the_perfect_film_in_r²SCAN": {"C_Q_MHz": 5.45, "η": 0.92}, "C_Q_MHz": {"r²SCAN": 4.48, "LAK": 4.13, "HSE06": 4.7}, "η": {"r²SCAN": 0.76, "LAK": 0.8, "HSE06": 0.75}}, {"nucleus": "⁷¹Ga of atom 40", "is": "the nearest metal to an H on metal", "neighbours": "O at 1.82, 1.87 and 1.91 Å; H at 1.57 Å; nearest metal In at 2.91 Å", "from_the_defect_Å": 1.57, "in_the_perfect_film": "O at 1.82, 1.86, 1.86 and 1.92 Å; nearest metal In at 2.97 Å", "moved_from_there_Å": 0.51, "in_the_perfect_film_in_r²SCAN": {"C_Q_MHz": -15.0, "η": 0.65}, "C_Q_MHz": {"r²SCAN": 21.7, "LAK": 21.7, "HSE06": 22.5}, "η": {"r²SCAN": 0.54, "LAK": 0.54, "HSE06": 0.56}}], "other_atoms_within_4_Å": {"columns": "the atom (and its neighbours), its distance from the defect in Å, C_Q in MHz in the perfect film in r²SCAN, the same here in r²SCAN, LAK and HSE06, and η here in r²SCAN", "rows": ["In 16 (5 O and 1 H, was 6 O) 2.06 -188 -158 -156 -167 0.19", "O 76 (In2Ga) 2.49 3.77 4.77 4.43 5.05 0.44", "O 80 (In2Ga) 2.61 5.51 4.11 3.75 4.32 0.54", "O 115 (In3Zn) 2.62 -2.59 2.67 2.58 2.80 0.89", "In 22 (5 O) 2.71 435 403 398 422 0.47", "O 147 (In2Ga) 2.78 4.02 4.34 4.07 4.57 0.45", "O 101 (GaZn2) 2.84 6.00 5.36 4.93 5.54 0.25", "O 74 (In3Ga, was In2Ga) 2.97 4.22 3.39 3.11 3.60 0.04", "Zn 69 (5 O) 3.25 16.8 13.0 13.4 13.3 0.88", "In 21 (6 O) 3.37 129 123 121 132 0.76", "O 83 (InGaZn2) 3.43 -3.61 -3.29 -3.14 -3.38 0.46", "O 100 (In2Ga) 3.44 4.80 5.10 4.69 5.40 0.04", "Ga 24 (4 O) 3.50 37.1 29.3 29.3 30.6 0.49", "O 99 (In2Ga) 3.74 5.45 5.64 5.28 5.87 0.73", "Ga 44 (5 O) 3.75 30.6 31.6 31.9 32.8 0.34", "In 11 (6 O, was 5 O) 3.93 312 -230 -228 -242 0.97", "In 13 (6 O, was 5 O) 3.95 -302 -285 -283 -301 0.63", "O 118 (In2Ga2) 3.98 2.34 2.40 2.29 2.51 0.42"]}, "run_times": ["r²SCAN ground state, with core levels and field gradients, in VASP, 2 runs (168 to 169 atoms): 531 to 638 s each on 16 vCPUs (AMD EPYC, Intel Xeon).", "LAK ground state, with core levels and field gradients, in VASP (169 atoms): 1,016 s on 16 vCPUs (AMD EPYC).", "HSE06 ground state, with core levels and field gradients, in VASP (169 atoms): 3,538 s on 16 vCPUs (AMD EPYC)."]}